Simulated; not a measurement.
{"formula": "TaRh2Cu", "space_group": "Fm-3m", "property": "Bader charges", "method": {"name": "r²SCAN, with Bader's analysis of the density", "program": "our DFT code", "known_error": "In our tests on over 100 crystals, our DFT code's and VASP's mean charges of an element differed by 0.01 e in the median, and by about 0.3 e at most, in perchlorates, where our DFT code's match a calculation with all the electrons."}, "notes": ["A Bader charge is not an oxidation state: in a salt it's usually smaller, and in an alloy it also counts how the atoms share the space.", "Our own script averages the atoms' charges, and gives any maximum of the density on a bond between two like atoms of a non-metal or metalloid to those atoms.", "Electrons between the atoms, as in an electride, count as an atom's unless the density has a maximum there.", "The values leave out spin–orbit coupling."], "structure": {"cell": {"a": 6.095}, "sites": [["Ta", "4a", 0, 0, 0], ["Rh", "8c", 0.25, 0.25, 0.25], ["Cu", "4b", 0.5, 0.5, 0.5]], "relaxed_in": "r²SCAN", "starting_structure": "a calculated one from the Open Quantum Materials Database"}, "values": {"mean_charges_e": {"Ta": 1.55, "Rh": -0.79, "Cu": 0.04}, "mean_basin_volumes_Å3": {"Ta": 12.5, "Rh": 16.5, "Cu": 11.2}}, "ground_state": {"method": "r²SCAN", "program": "our DFT code", "energy_above_hull_meV_per_atom": 0, "magnetic_order": "none"}, "run_times": {"this_property": ["Our DFT code, r²SCAN single point with Bader charges (4 atoms, 16×16×16 k-mesh): 17 s on 4 vCPUs (Intel Xeon)."]}}